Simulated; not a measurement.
{"material": "amorphous Si₇₆Y₂₄ oxide", "family": "silicate glasses and oxynitrides", "design": {"base": "Si", "second": "Y", "second_percent": 24, "third": null, "third_percent": 0, "fourth": null, "fourth_percent": 0, "nitrogen": 0}, "nominal_atomic_percent": {"O": 65.28, "Si": 26.39, "Y": 8.33}, "method": "The learned potential PET-MAD-S 1.6 cooled 6 melts of about 98 atoms (starting temperature 4000 to 4400 K) at 89 to 96 K/ps, with its pressure corrected to DFT's, to 45% of their starting temperature, and then to 300 K in a few ps. r²SCAN+rVV10 then relaxed each glass's atoms and volume at 0 K. Springs kept the hot anions from pairing. So fast a quench leaves more disorder than a real glass has, and the composition may really crystallise or unmix. VASP then calculated the cells in r²SCAN+rVV10 at one k-point, without spin. A cell counts as relaxed if no force is over 0.15 eV/Å. A learned potential proposes how the ions follow a strain or a field, and directions in which it slides are pinned. That can leave one cell's modulus a fifth too high. The moduli are Voigt's averages, an upper bound. Neighbours are counted within 1.32 times the cation's usual distance to its three nearest anions, and their means are over the cations. The mean bond length averages each kind of bond's median. The formation energy is from the elements' crystals and molecules, whose runs had their own cutoff and k-meshes, with no correction. The electrons' responses are plain r²SCAN's. The spectrum is of independent electrons on a finer mesh, with the empty bands raised by HSE06's shift. Tauc's line is fitted where α is 30,000 to 200,000 per cm, and no gap is given where it ends well below the cells' lowest transitions. The index is at 633 nm, from ε∞ in a finite field, with that spectrum's dispersion.", "check_against_measurements": {"summary": "Against measurements on dense films and bulk glasses of oxides and oxynitrides, this method's mean error, and its root-mean-square error in a change, were: density 1% low and 5% (45 cases); Young's modulus 18% low and 21% (29 cases); index 1% high and 3% (34 cases); dielectric constant κ 3% low and 37% (76 cases); Tauc gap 13% low and 23% (31 cases, and 1 with no value). Over amorphous materials of all sorts, they were 1% high and 2% for 50 bond lengths, and 1% high and 13% for 53 coordination numbers. No formation energy or thermal conductivity was compared.", "properties": {"density": {"bar": "met", "least_change_taken_as_resolved": "12%"}, "Young's modulus": {"bar": "missed, with an error in a change of 21% (23% among films), against a bar of 11% and 64% for predicting no change", "least_change_taken_as_resolved": "26%"}, "refractive index": {"bar": "missed, with an error in a change of 4.1% among films, against a bar of 3.5% and 19% for predicting no change", "least_change_taken_as_resolved": "7%"}, "dielectric constant κ": {"bar": "missed, with an error in a change of 37% (45% among films), against a bar of 15% and 90% for predicting no change", "least_change_taken_as_resolved": "45%"}, "Tauc gap": {"bar": "missed, with an error in a change of 23%, against a bar of 9% and 39% for predicting no change", "least_change_taken_as_resolved": "26%"}, "mean bond length": {"bar": "missed, with an error in a change of 2.7% among films, against a bar of 2% and 22% for predicting no change", "least_change_taken_as_resolved": "4%"}, "mean coordination number": {"bar": "missed, with an error in a change of 13% (15% among films), against a bar of 10% and 69% for predicting no change", "least_change_taken_as_resolved": "17%"}}}, "density_g_per_cm3": {"mean": 2.91, "standard_error": 0.043, "cells": 6}, "youngs_modulus_gpa": {"mean": 69.236, "standard_error": 3.186, "cells": 6}, "refractive_index": {"mean": 1.596, "standard_error": 0.007, "cells": 4}, "static_dielectric_constant": {"mean": 6.743, "standard_error": 0.14, "cells": 4}, "tauc_gap_ev": {"mean": 6.574, "standard_error": 0.071, "cells": 4}, "mean_coordination": {"mean": 4.525, "standard_error": 0.035, "cells": 6}, "mean_bond_length_angstrom": {"mean": 1.845, "standard_error": 0.006, "cells": 6}, "formation_energy_ev_per_atom": {"mean": -3.154, "standard_error": 0.005, "cells": 6}, "reuss_lower_bound_on_youngs_modulus_gpa": 56.018, "neighbours": {"O": {"Si": {"number": 1.63, "median_distance_angstrom": 1.626}, "Y": {"number": 0.773, "median_distance_angstrom": 2.308}}, "Si": {"O": {"number": 4.013, "median_distance_angstrom": 1.626}}, "Y": {"O": {"number": 6.188, "median_distance_angstrom": 2.308}}}, "spectrum": {"note": "Near and below the gap it includes the defect states that so fast a quench leaves.", "photon_energy_ev": [5.6, 6.1, 6.6, 7.1, 7.6, 8.1, 8.6, 9.1, 9.6], "epsilon_2": [0.0, 0.002, 0.021, 0.108, 0.358, 0.755, 1.253, 1.568, 1.74]}, "notes_on_the_results": {"remarks": ["HSE06's highest filled and lowest empty levels at Γ, which may be a defect's, lie 6.09, 5.77, 6.21, 5.88 eV apart in the cells. It puts the six levels on each side of the gap 1.18 eV further apart, on average, than r²SCAN does.", "Tauc's line is fitted to the cells' mean r²SCAN spectrum of independent electrons, raised by that much, where α is 30,000 to 200,000 cm⁻¹. α first reaches 10,000 cm⁻¹ at 6.90 eV and 100,000 cm⁻¹ at 7.85 eV.", "The cells' own indices are 1.606, 1.576, 1.597, 1.605, and those cells' mean density is 2.968 g/cm³."]}, "run_times": ["melt and quench on the learned potential PET-MAD-S 1.6 (with VASP's single points, to correct its pressure), 6 runs (98 atoms): 5,179 to 6,313 s each on 4 vCPUs (AMD EPYC).", "r²SCAN+rVV10 relaxation in VASP, 6 runs (98 atoms): 422 to 1,235 s each on 16 vCPUs (AMD EPYC, Intel Xeon).", "r²SCAN response to a field in VASP, 4 runs (98 atoms): 1,489 to 3,008 s each on 16 vCPUs (AMD EPYC).", "r²SCAN+rVV10 force constants in VASP, 4 runs (98 atoms): 457 to 788 s each on 16 vCPUs (AMD EPYC, Intel Xeon).", "r²SCAN+rVV10 elastic constants in VASP, 6 runs (98 atoms): 714 to 1,422 s each on 16 vCPUs (AMD EPYC, Intel Xeon).", "HSE06 levels in VASP, 4 runs (98 atoms): 164 to 326 s each on 16 vCPUs (AMD EPYC).", "r²SCAN optical spectrum in VASP, 4 runs (98 atoms): 398 to 741 s each on 16 vCPUs (AMD EPYC, Intel Xeon).", "r²SCAN response to a field in VASP (again, by damped steps, as the Born charges had missed their sum rule) (98 atoms): 3,013 s on 16 vCPUs (AMD EPYC)."]}